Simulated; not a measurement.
{"material": "amorphous Fe₆₄B₂₃Y₁₃", "nominal_atomic_percent": {"B": 23.0, "Fe": 64.0, "Y": 13.0}, "how_its_cells_were_made": "The learned potential PET-OMat-S 1.0 cooled 4 melts of about 100 atoms (starting temperature 2800 to 3500 K) at 77 to 96 K/ps, with its pressure corrected to DFT's, to 45% of their starting temperature, and then to 300 K in a few ps. VASP, in r²SCAN at one k-point, with collinear spin from a ferromagnetic start, then relaxed each glass's atoms and volume at 0 K. So fast a quench leaves more disorder than a real glass has, and the composition may really crystallise or unmix.", "cell": "Number 1 of 4. One cell's values scatter about the glass's.", "atoms_in_the_cell": {"B": 23, "Fe": 64, "Y": 13}, "structure": {"method": "A learned potential's quench, relaxed in r²SCAN by VASP.", "cubic_cell_side_angstrom": 10.822, "positions_angstrom": {"B": [[9.7, 9.85, 10.57], [3.39, 6.06, 2.14], [5.74, 2.36, 1.2], [1.61, 9.97, 8.56], [10.16, 0.52, 5.37], [5.26, 9.92, 3.76], [9.88, 7.32, 5.58], [4.93, 1.66, 8.45], [9.13, 3.49, 5.96], [7.97, 2.91, 7.4], [0.05, 6.22, 4.74], [2.96, 8.86, 0.54], [7.05, 9.94, 3.51], [5.76, 4.36, 3.72], [5.13, 0.15, 9.37], [4.95, 10.79, 7.67], [7.1, 4.01, 9.14], [9.69, 2.47, 0.48], [2.11, 1.84, 7.24], [2.15, 1.2, 5.65], [9.82, 3.32, 7.53], [0.21, 7.66, 9.23], [7.76, 0.67, 3.44]], "Fe": [[6.96, 2.86, 2.93], [7.1, 3.27, 5.5], [5.84, 5.61, 9.83], [10.68, 6.69, 0.26], [0.18, 2.37, 6.1], [8.98, 2.04, 4.41], [5.99, 8.66, 2.14], [3.74, 5.38, 8.33], [8.82, 0.9, 10.14], [9.77, 10.49, 3.4], [4.42, 7.27, 0.84], [10.19, 5.28, 6.4], [9.51, 7.28, 7.75], [6.36, 8.11, 4.38], [10.12, 8.64, 1.59], [8.02, 4.95, 7.37], [4.86, 3.1, 5.07], [3.8, 9.92, 2.15], [3.25, 3.01, 8.63], [5.29, 6.3, 3.06], [9.37, 3.52, 2.37], [8.7, 8.34, 3.74], [10.35, 9.64, 8.5], [0.31, 8.12, 3.9], [5.14, 9.67, 0.17], [10.7, 4.14, 4.35], [6.95, 6.98, 8.15], [7.51, 3.37, 0.38], [1.77, 7.46, 1.68], [7.88, 7.96, 6.13], [10.37, 6.03, 2.55], [9.15, 1.09, 7.27], [6.47, 0.84, 0.03], [6.51, 1.32, 6.75], [5.44, 9.82, 5.9], [9.07, 8.04, 10.01], [8.42, 5.68, 9.65], [7.91, 9.75, 0.95], [6.61, 7.89, 10.46], [9.81, 4.5, 0.31], [3.59, 0.41, 4.24], [3.67, 4.57, 3.48], [4.1, 1.48, 6.48], [6.04, 0.99, 4.54], [1.41, 9.87, 2.23], [9.0, 3.2, 9.32], [9.92, 9.36, 6.04], [5.56, 3.59, 7.59], [1.72, 5.95, 3.59], [3.64, 5.17, 10.61], [4.41, 2.36, 2.87], [0.8, 0.15, 6.97], [3.03, 10.16, 6.57], [10.48, 0.36, 1.03], [2.15, 7.15, 10.16], [3.11, 0.49, 8.61], [1.2, 10.23, 4.73], [5.24, 4.37, 1.56], [8.01, 10.54, 5.37], [8.4, 1.36, 1.71], [5.25, 3.22, 10.07], [0.99, 9.27, 10.47], [7.01, 1.9, 8.94], [5.88, 0.45, 2.24]], "Y": [[3.37, 1.16, 0.46], [4.21, 8.41, 8.7], [5.24, 6.04, 6.0], [7.73, 6.29, 1.46], [3.37, 8.18, 4.16], [1.39, 7.71, 6.84], [1.03, 1.79, 3.29], [8.14, 5.55, 4.46], [0.56, 1.64, 9.34], [1.54, 4.32, 1.27], [2.37, 4.1, 5.93], [7.4, 9.8, 8.39], [0.7, 4.99, 8.82]]}}, "density": {"method": "The volume that VASP's r²SCAN gave after the learned potential's quench.", "known_error": "Against 31 measured amorphous metals it was 3% high on average, and its root-mean-square error in a change was 9%.", "g_per_cm3": 6.52}}